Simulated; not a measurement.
{"formula": "NbMnRuGe", "space_group": "F-43m", "property": "band gap", "method": {"name": "HSE06, without phonons or spin–orbit coupling, but for the values that name the coupling", "program": "dft", "known_error": "In our tests on eight compounds of Cr, Fe, Co or Ni without moments, HSE06's gap was always wider than the measured one, by 0.5 to 2.3 eV, about as much as it lay above plain r²SCAN's."}, "notes": ["In our tests on eight semiconductors of Ru or Ir, HSE06's gaps were 0.3 eV wider than measured on average, and r²SCAN's were the nearer in six.", "The change that spin–orbit coupling makes to the gap is from HSE06 made self-consistent with it."], "values": {"band_gap_eV": 0.36, "gap_type": "indirect", "valence_top_at": "Γ", "conduction_bottom_at": "X", "least_direct_gap_eV": 1.1, "least_direct_gap_at": "X", "band_gap_with_spin_orbit_eV": 0.31, "least_direct_gap_with_spin_orbit_eV": 1.07}, "structure": {"cell": {"a": 6.043}, "sites": [["Nb", "4a", 0, 0, 0], ["Mn", "4c", 0.25, 0.25, 0.25], ["Ru", "4d", 0.75, 0.75, 0.75], ["Ge", "4b", 0.5, 0.5, 0.5]], "relaxed_in": "r²SCAN", "starting_structure": "a calculated one from the Open Quantum Materials Database"}, "ground_state": {"method": "r²SCAN", "program": "dft", "energy_above_hull_meV_per_atom": 156, "band_gap_eV": 0.0, "magnetic_order": "none"}, "run_times": {"this_property": ["HSE06 single point with band energies (4 atoms, 7×7×7 k-mesh, bands at 1 k-point): 11 s on 16 vCPUs (AMD EPYC).", "r²SCAN+SOC single point with band energies (4 atoms, 8×8×8 k-mesh, with a search for the band edges over many further k-points): 9 s on 4 vCPUs (AMD EPYC).", "HSE06+SOC single point with band energies (4 atoms, 7×7×7 k-mesh, bands at 1 k-point): 72 s on 16 vCPUs (AMD EPYC).", "Together these used 23 vCPU-minutes."]}}